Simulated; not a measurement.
{"formula": "Mg3ZnO4", "space_group": "Cmmm", "property": "point defect", "of": {"defect": "interstitial Mg"}, "method": {"name": "DD-RSH-CAM supercell at one k-point, with the atoms held where r²SCAN left them after a search in PBEsol, and corrected for its size", "program": "VASP 6.6.1, with our DFT code for the band gap and the permittivities, and pydefect 0.10.1 for the correction"}, "notes": ["Charges from +2 to 0 were calculated, in a supercell of 96 atoms whose images lie 10.3 Å apart. There, at one mean-value k-point, away from Γ, VASP relaxed six defect structures with PBEsol, and then, with r²SCAN, the best at each charge that the defect held. A relaxation stops, often at its first step in the second functional, once it is predicted to gain under 4 meV more in the first or 8 meV in the second, and that gain is counted. One that runs out of steps may have up to 50 meV left. The size correction (after Kumagai and Oba) uses a static permittivity of 12.0 to 12.8 by axis.", "VASP then ran DD-RSH-CAM on four of the defect's structures and on the perfect cell, with the atoms held. Those are the states that were stable in r²SCAN or might become so, and the hybrid hasn't tested any other charge. The valence-band top is the perfect cell's highest level, moved by r²SCAN's step from its k-point to the true top, and the gap of 7.1 eV is DD-RSH-CAM's by our DFT code. DD-RSH-CAM's share of exact exchange falls from 100% at short range to 30% at long range, which is the inverse of the crystal's electronic permittivity, and is half way between at 0.3 Å.", "Only its likeliest places were calculated, so a lower one may have been missed. Only the nearest neighbours are listed, so longer bonds may be left out.", "In our tests on nine oxides of Zn, Cd or main-group metals, DD-RSH-CAM's gap was always wider than the measured one, by 0.7 eV on average. So this gap may be too wide, and levels may lie nearer one edge or both than is given.", "The remaining notes are on the crystal's structure and ground state.", "The gap in r²SCAN is typically 20 to 30% too narrow, by our tests."], "caution": "Some of these results are doubtful; see the notes after them.", "values": {"host_band_gap_eV": 7.15, "stable_charges": [2, 1, 0], "further_charges_may_be_stable": true, "transition_levels": [{"charges": "+2/+1", "above_valence_band_eV": 5.92, "below_conduction_band_eV": 1.22}, {"charges": "+1/0", "above_valence_band_eV": 6.54, "below_conduction_band_eV": 0.61}]}, "structure": {"cell": {"a": 5.965, "b": 8.44, "c": 2.987}, "sites": [["Mg", "2a", 0, 0, 0], ["Mg", "4f", 0.25, 0.25, 0.5], ["Zn", "2b", 0.5, 0, 0], ["O", "4h", 0.2452, 0, 0.5], ["O", "4i", 0, 0.2473, 0]], "relaxed_in": "r²SCAN", "starting_structure": "a calculated one from the Alexandria database"}, "ground_state": {"method": "r²SCAN", "program": "our DFT code", "energy_above_hull_meV_per_atom": 24, "magnetic_order": "none"}, "notes_on_the_results": {"notes": ["As the Fermi level rises through the gap, the defect's charge goes from +2 to +1, then 0. (+2/+1) lies 5.92 eV above the valence-band top and 1.22 eV below the conduction-band bottom. (+1/0) lies 6.54 eV above the valence-band top and 0.61 eV below the conduction-band bottom. No negative state was found to be stable in the gap.", "Counting from the valence-band top, the study from r²SCAN's energies, in HSE06's gap of 5.3 eV, has (+2/+1) at 3.84 eV; (+1/0) not settled. That puts (+2/+1) 1.45 eV below HSE06's conduction-band bottom. That study's energy at a charge of +1 isn't plain r²SCAN's, whose self-interaction tends to spread a carrier. The trapped electron's energy is taken from its orbital, as calculated in the same structure without that carrier. Not all of that study's levels are settled.", "At a charge of +2, it has 4 O at 1.83 to 1.96 Å, and 2 Zn atoms have moved 0.6 to 0.7 Å away from it. At a charge of +1, with one unpaired electron and 38% of the atoms' spin on one Zn, it has 4 O at 1.86 to 2.12 Å and 1 Zn at 2.24 Å, and one Zn atom has moved 0.8 Å away from it. At a charge of 0, it has 4 O at 1.87 to 2.19 Å and 1 Zn at 2.15 Å, and one Zn atom has moved 0.8 Å away from it.", "With self-interaction taken out, the study in r²SCAN traps an electron 1.45 eV from the conduction-band bottom, at a charge of +1. Methods can differ by half an eV or more on such a carrier, even on one structure.", "No run was made at a negative charge, since the search stops where PBEsol shows no level of the defect's own for more electrons, so such a state isn't ruled out.", "Another form of this crystal is 1 meV per atom lower, so this one may be unstable to a distortion that this supercell can't hold."], "on_the_method": {"known_error": "This sort of defect wasn't checked systematically, but donors' levels deeper than 0.1 eV were 0.4 eV from measured ones on average, and anion vacancies' 0.2 eV."}}, "run_times": {"this_property": ["Our DFT code, r²SCAN DFPT permittivity and Born charges with their ground state (8 atoms, 120 k-points, further k-points of its own for the field's response): 13 s on 4 vCPUs (AMD EPYC).", "Our DFT code, RPA@r²SCAN dielectric matrix at one q-point with its ground state (8 atoms, 9 k-points, 675 empty bands, 150 eV screening cutoff): 15 s on 4 vCPUs (Intel Xeon).", "Our DFT code, DD-RSH-CAM single point (8 atoms, 105 k-points): 16 s on 16 vCPUs (Intel Xeon).", "Our DFT code, DD-RSH-CAM's screened stand-in single point with band energies (8 atoms, 105 k-points, bands at 4 k-points): 27 s on 16 vCPUs (Intel Xeon).", "Our DFT code, r²SCAN single point (8 atoms, 120 k-points): 3 s on 4 vCPUs (AMD EPYC).", "Our DFT code, HSE06 single point with band energies (8 atoms, 105 k-points, bands at 4 k-points): 17 s on 16 vCPUs (Intel Xeon).", "Our DFT code, r²SCAN single point with band energies (8 atoms, 250 k-points, bands at 4 k-points): 4 s on 4 vCPUs (AMD EPYC).", "Our DFT code, r²SCAN DFPT Γ-point phonons, permittivity and Born charges with their ground state (8 atoms, 120 k-points, further k-points of its own for the field's response): 10 s on 16 vCPUs (AMD EPYC).", "pydefect, finite-size charge corrections, 14 runs: 1 to 7 s each on 4 vCPUs (AMD EPYC), summing to 46 s.", "Its runs, timed or not, include those on the perfect crystal, and the semilocal search for the defect's structures."]}}